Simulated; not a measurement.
{"property": "core-level binding energies and their shifts (XPS)", "surface": "bare Rh(111)", "species": "Co(CO)3(NO) (tricarbonyl(nitrosyl)cobalt), after a reaction on the surface. It is split into C2CoNO3 (bonded to the surface's Rh) and CO (bonded to the surface's Rh). Within the adsorbate 1 Co–C bond opened.", "structure_from": "r²SCAN+rVV10 in our DFT code relaxed it, after a search with a learned potential. That search was for the whole adsorbate and met this product on the way, so other products may lie lower, and the barrier to it wasn't calculated. In that functional it lies at -4.19 eV from the clean slab and the free adsorbate.", "series": ["Core levels of the products of the adsorption of compounds of Co on bare Rh(111), changing the ligands", "Core levels of the products of the adsorption of Co(CO)3(NO) on the close-packed faces of bare metals, changing the metal"], "slab": "The slab was cut from the bulk crystal, with 4 atomic layers. The lowest 2 are held at the bulk's places. Here its cell has 64 Rh, Co, 3 C, 4 O and N in all, on 0.99 nm², which makes 1.01 of the added species per nm².", "definition": "A binding energy is the energy that takes one electron out of that atom's core shell, with the other electrons relaxed and the nuclei held, as in the main line of an X-ray photoelectron spectrum (XPS). It counts from the Fermi level. For a shift from a gas, the clean face's work function is added. A shift is this line less the other, so that a positive one is a higher binding energy. Its initial-state part is the change in the depth of the shell's Kohn–Sham level without a hole, and its final-state part is the rest, which is negative where the hole is better screened. Satellites, multiplets and vibrations are left out.", "method": "Plane-wave PAW DFT in VASP 6.6.1, in r²SCAN, RPBE and PBEsol, all on that one structure, with a cutoff of 450 eV, real-space projectors, Gaussian smearing of 0.15 eV, a Γ-centred 3×3 mesh, and the Coulomb kernel cut off across the vacuum. The PAW files are Rh, Co, C, O and N_GW. Each energy is the difference of two self-consistent total energies, with and without the hole (ΔSCF). The hole is spherical and has no spin, and the rest of the core is frozen. The runs have no spin. The electron goes to the Fermi level. Our own classical correction, for a charge and its mirror image with the calculated dipole, takes out the repulsion of the hole's periodic images. Charges are Bader's, from critic2, and count the hole's own. They're only a rough guide to a shift, since a hole makes its atom's basin swell, and the border between two atoms of one element moves easily. So a species' gain of Bader electrons overstates what the hole draws from the slab, most of all where its atom is bonded to the surface. A bond here is a distance within about 0.4 Å of the sum of two covalent radii.", "scale": "The calculation gives only differences, so each functional is made to match one measured line of each element, which no shift depends on: Co 2p3/2 at 778.06 eV from the Fermi level in CoTe₂ (as given by Shelke et al., 2025); C 1s at 290.84 eV in CH4 gas (as given by Wang and Chong, 2025); O 1s at 539.9 eV in H2O gas (as given by Ozaki et al., 2016); N 1s at 405.52 eV in NH3 gas (as given by Jana and Herbert, 2023); Rh 3d5/2 at 307.2 eV from the Fermi level in rhodium (as given by the X-Ray Data Booklet).", "known_errors": "Our lab check was on faces of metals, clean and with atoms or small molecules. r²SCAN missed 19 measured shifts of the substrate's own top atoms by 0.07 eV on average, or 20% of their mean size (RPBE by 0.06 eV and PBEsol by 0.06 eV), and by 0.1 at most, and had the right sign in 15 of the 15 of 0.2 eV or more. It missed 34 binding energies by 0.20 eV on average, or 0.05% (RPBE by 0.26 eV and PBEsol by 0.27 eV), and by 0.7 at most. In a change of those from one species or surface to another it missed by 0.29 eV, or 23% of the changes' mean size. That met our own marks. It had no case like this one, with such a species on this sort of substrate, so these values' errors may be larger. A transition metal's own line in a compound is less sure: r²SCAN missed 6 measured shifts of Ti, Cr, Fe and Co between gases by 0.45 eV on average, or 18% (HSE06 by 0.30 eV). The scale of Co is set in a metallic crystal, and carries over to other materials less well. On such scales r²SCAN's binding energies of gases were off from measurements by -0.1 to +0.1 eV for Sn, -1.2 to -0.3 eV for Ti, -1.1 to -0.3 eV for Cr, +0.3 to +0.4 eV for Fe and +0.2 to +0.9 eV for Co (at most 0.3%), and no other element was tested. A distance between such a line and another element's has that error too, and shifts between like compounds should be surer. On the molecules by which we chose the PAW files, r²SCAN's shifts differed on average from those of all-electron PySCF, whose whole core relaxes, by 0.04 eV for Co (5%; 2 molecules; 0.17 eV in the final-state part alone), 0.05 eV for C (1%; 10 molecules; 0.03 eV in the final-state part alone), 0.03 eV for O (2%; 8 molecules; 0.05 eV in the final-state part alone) and 0.04 eV for N (1%; 8 molecules; 0.02 eV in the final-state part alone). No all-electron calculation has tested the frozen core of Rh. In tests on Al, Cu or Ru, a line moved by 0.02 eV on average and 0.07 at most with the holes twice as far apart, at the same coverage (6 holes, in PBEsol); by 0.01 eV on average and 0.02 at most with a finer k-mesh (6 holes, in PBEsol); by 0.04 eV on average and 0.14 at most with a cutoff of 600 eV and exact projectors (6 holes, in r²SCAN). At the top of a tall species the holes' distance moved one by 0.11 eV. No thicker slab of a metal was tested. No shift of a surface species from a free molecule was checked against measurements, and such a one also has the error of the face's vacuum level. The lines are for this coverage, and include the field of the species in the other cells. In three PBEsol tests outside metals, a quarter of the coverage moved a line by 0.14 to 0.37 eV, or 14 to 27% of the species' change to the vacuum level. A line also depends on its structure: bonds 0.02 Å shorter moved one molecule's Hf 4f by 0.22 eV.", "substrate": {"about": "Its own lines are of a hole in a supercell of 64 atoms of the bulk crystal, at the slab's calculated lattice. The scales' crystals have lattices of their own, so even a pure metal's line can differ a little from the one that sets its scale.", "binding_energy_eV": {"Rh 3d5/2": {"r²SCAN": 307.22, "RPBE": 307.22, "PBEsol": 307.22}}, "clean_face's_work_function_eV": {"r²SCAN": 5.14, "RPBE": 4.97, "PBEsol": 5.29}, "work_function_with_the_species_in_r²SCAN_eV": 5.7}, "lines": [{"line": "Co 2p3/2", "atom": "Co1", "which_is": "Co in C2CoNO3, bonded to N and 2 C, and to 3 Rh of the surface", "atoms_like_it_with_itself": 1, "bond_lengths_ang": {"N": [1.62], "C": [1.92, 1.93], "surface Rh": [2.46, 2.52, 2.53]}, "height_over_the_clean_face's_outermost_heavy_atom_ang": 2.0, "binding_energy_eV": {"r²SCAN": 779.05, "RPBE": 779.08, "PBEsol": 779.09}, "shifts": [{"from": "free Co(CO)3(NO)'s Co bonded to N and 3 C", "eV": {"r²SCAN": -3.58, "RPBE": -3.53, "PBEsol": -3.32}, "initial-state_part_in_r²SCAN_eV": -0.79, "final-state_part_in_r²SCAN_eV": -2.79}], "in_r²SCAN": {"bader_charge_without_and_with_the_hole_e": [0.59, 0.43], "species'_gain_of_bader_electrons_with_the_hole": 0.97, "correction_for_the_hole's_images_already_included_eV": -0.01}}, {"line": "C 1s", "atom": "C2", "which_is": "C in CO, bonded to O, and to 3 Rh of the surface", "atoms_like_it_with_itself": 1, "bond_lengths_ang": {"O": [1.18], "surface Rh": [2.06, 2.07, 2.07]}, "height_over_the_clean_face's_outermost_heavy_atom_ang": 1.4, "binding_energy_eV": {"r²SCAN": 285.25, "RPBE": 285.21, "PBEsol": 285.4}, "shifts": [{"from": "free Co(CO)3(NO)'s C bonded to O and Co", "eV": {"r²SCAN": -3.49, "RPBE": -3.33, "PBEsol": -3.16}, "initial-state_part_in_r²SCAN_eV": -0.25, "final-state_part_in_r²SCAN_eV": -3.24}], "in_r²SCAN": {"bader_charge_without_and_with_the_hole_e": [0.77, 0.07], "species'_gain_of_bader_electrons_with_the_hole": 1.16, "correction_for_the_hole's_images_already_included_eV": 0.0}}, {"line": "O 1s", "atom": "O3", "which_is": "O in C2CoNO3, bonded to N", "atoms_like_it_with_itself": 1, "bond_lengths_ang": {"N": [1.15]}, "height_over_the_clean_face's_outermost_heavy_atom_ang": 4.3, "doubt": "The hole draws much of an electron from the slab, although it lies over 4 Å above the surface. That state may be weak in a spectrum, whose main line would then lie higher.", "binding_energy_eV": {"r²SCAN": 532.26, "RPBE": 532.3, "PBEsol": 532.42}, "shifts": [{"from": "free Co(CO)3(NO)'s O bonded to N", "eV": {"r²SCAN": -2.85, "RPBE": -2.85, "PBEsol": -2.69}, "initial-state_part_in_r²SCAN_eV": 0.07, "final-state_part_in_r²SCAN_eV": -2.92}], "in_r²SCAN": {"bader_charge_without_and_with_the_hole_e": [-0.46, -0.45], "species'_gain_of_bader_electrons_with_the_hole": 0.99, "correction_for_the_hole's_images_already_included_eV": -0.01}}, {"line": "N 1s", "atom": "N4", "which_is": "N in C2CoNO3, bonded to O and Co", "atoms_like_it_with_itself": 1, "bond_lengths_ang": {"O": [1.15], "Co": [1.62]}, "height_over_the_clean_face's_outermost_heavy_atom_ang": 3.4, "binding_energy_eV": {"r²SCAN": 400.14, "RPBE": 400.02, "PBEsol": 400.22}, "shifts": [{"from": "free Co(CO)3(NO)'s N bonded to O and Co", "eV": {"r²SCAN": -3.24, "RPBE": -3.24, "PBEsol": -3.06}, "initial-state_part_in_r²SCAN_eV": -0.09, "final-state_part_in_r²SCAN_eV": -3.15}], "in_r²SCAN": {"bader_charge_without_and_with_the_hole_e": [0.28, -0.3], "species'_gain_of_bader_electrons_with_the_hole": 1.01, "correction_for_the_hole's_images_already_included_eV": 0.0}}, {"line": "C 1s", "atom": "C5", "which_is": "C in C2CoNO3, bonded to O and Co, and to Rh of the surface", "atoms_like_it_with_itself": 2, "bond_lengths_ang": {"O": [1.17], "Co": [1.93], "surface Rh": [1.94]}, "height_over_the_clean_face's_outermost_heavy_atom_ang": 2.1, "binding_energy_eV": {"r²SCAN": 285.57, "RPBE": 285.47, "PBEsol": 285.66}, "shifts": [{"from": "free Co(CO)3(NO)'s C bonded to O and Co", "eV": {"r²SCAN": -3.17, "RPBE": -3.08, "PBEsol": -2.9}, "initial-state_part_in_r²SCAN_eV": -0.11, "final-state_part_in_r²SCAN_eV": -3.06}], "in_r²SCAN": {"bader_charge_without_and_with_the_hole_e": [0.87, 0.2], "species'_gain_of_bader_electrons_with_the_hole": 1.04, "correction_for_the_hole's_images_already_included_eV": 0.0}}, {"line": "O 1s", "atom": "O6", "which_is": "O in CO, bonded to C", "atoms_like_it_with_itself": 1, "bond_lengths_ang": {"C": [1.18]}, "height_over_the_clean_face's_outermost_heavy_atom_ang": 2.6, "binding_energy_eV": {"r²SCAN": 530.32, "RPBE": 530.35, "PBEsol": 530.43}, "shifts": [{"from": "free Co(CO)3(NO)'s O bonded to C", "eV": {"r²SCAN": -4.63, "RPBE": -4.54, "PBEsol": -4.37}, "initial-state_part_in_r²SCAN_eV": -1.24, "final-state_part_in_r²SCAN_eV": -3.39}], "in_r²SCAN": {"bader_charge_without_and_with_the_hole_e": [-1.08, -0.72], "species'_gain_of_bader_electrons_with_the_hole": 0.9, "correction_for_the_hole's_images_already_included_eV": 0.0}}, {"line": "O 1s", "atom": "O7", "which_is": "O in C2CoNO3, bonded to C", "atoms_like_it_with_itself": 2, "bond_lengths_ang": {"C": [1.17]}, "height_over_the_clean_face's_outermost_heavy_atom_ang": 3.0, "binding_energy_eV": {"r²SCAN": 531.12, "RPBE": 531.11, "PBEsol": 531.17}, "shifts": [{"from": "free Co(CO)3(NO)'s O bonded to C", "eV": {"r²SCAN": -3.83, "RPBE": -3.78, "PBEsol": -3.63}, "initial-state_part_in_r²SCAN_eV": -0.87, "final-state_part_in_r²SCAN_eV": -2.96}], "in_r²SCAN": {"bader_charge_without_and_with_the_hole_e": [-1.12, -0.73], "species'_gain_of_bader_electrons_with_the_hole": 0.89, "correction_for_the_hole's_images_already_included_eV": -0.01}}, {"line": "Rh 3d5/2", "atom": "Rh8", "which_is": "surface Rh bonded to 9 Rh, and to C and Co of the species", "atoms_like_it_with_itself": 2, "bond_lengths_ang": {"Rh": "2.65 to 2.81", "species C": [1.95], "species Co": [2.52]}, "height_over_the_clean_face's_outermost_heavy_atom_ang": 0.2, "binding_energy_eV": {"r²SCAN": 307.39, "RPBE": 307.36, "PBEsol": 307.32}, "shifts": [{"from": "the substrate's own line", "eV": {"r²SCAN": 0.17, "RPBE": 0.14, "PBEsol": 0.11}, "initial-state_part_in_r²SCAN_eV": -0.1, "final-state_part_in_r²SCAN_eV": 0.27}], "in_r²SCAN": {"bader_charge_without_and_with_the_hole_e": [0.01, -0.1], "correction_for_the_hole's_images_already_included_eV": 0.0}}, {"line": "Rh 3d5/2", "atom": "Rh9", "which_is": "surface Rh bonded to 9 Rh, and to Co of the species", "atoms_like_it_with_itself": 1, "bond_lengths_ang": {"Rh": "2.63 to 2.75", "species Co": [2.46]}, "height_over_the_clean_face's_outermost_heavy_atom_ang": 0.0, "binding_energy_eV": {"r²SCAN": 306.85, "RPBE": 306.85, "PBEsol": 306.85}, "shifts": [{"from": "the substrate's own line", "eV": {"r²SCAN": -0.37, "RPBE": -0.37, "PBEsol": -0.37}, "initial-state_part_in_r²SCAN_eV": -0.41, "final-state_part_in_r²SCAN_eV": 0.04}], "in_r²SCAN": {"bader_charge_without_and_with_the_hole_e": [-0.1, -0.21], "correction_for_the_hole's_images_already_included_eV": 0.0}}, {"line": "Rh 3d5/2", "atom": "Rh10", "which_is": "surface Rh bonded to 9 Rh, and to C of the species", "atoms_like_it_with_itself": 3, "bond_lengths_ang": {"Rh": "2.64 to 2.74", "species C": [2.06]}, "height_over_the_clean_face's_outermost_heavy_atom_ang": 0.1, "binding_energy_eV": {"r²SCAN": 306.91, "RPBE": 306.91, "PBEsol": 306.9}, "shifts": [{"from": "the substrate's own line", "eV": {"r²SCAN": -0.31, "RPBE": -0.31, "PBEsol": -0.32}, "initial-state_part_in_r²SCAN_eV": -0.44, "final-state_part_in_r²SCAN_eV": 0.13}], "in_r²SCAN": {"bader_charge_without_and_with_the_hole_e": [0.05, -0.07], "correction_for_the_hole's_images_already_included_eV": 0.0}}], "agreement_of_the_functionals": {"shifts_whose_sign_they_agree_on": 10, "shifts_whose_sign_they_disagree_on": 0, "their_mean_span": "0.18 eV, or 7% of the shifts' mean size"}, "clean_face's_top_atoms'_binding_energies_in_r²SCAN_eV": ["Rh bonded to 9 Rh, 0.0 Å deep: 306.79", "Rh bonded to 12 Rh, 2.2 Å deep: 307.41"], "structure": {"about": "In Å, with z along the outward normal. The atoms with lines are numbered, and the rest of the species and the slab's nearest atoms follow.", "cell_ang": [[10.714, 0.0, 0.0], [-5.357, 9.279, 0.0], [0.0, 0.0, 21.0]], "atoms": ["Co1 0.00 0.00 0.00", "C2 0.00 4.42 -0.63", "O3 0.00 1.57 2.27", "N4 0.00 0.86 1.37", "C5 -1.59 -1.08 0.07", "O6 -0.01 4.40 0.56", "O7 -2.25 -1.49 0.95", "Rh8 1.37 -1.01 -1.86", "Rh9 -0.02 1.36 -2.05", "Rh10 1.36 3.63 -1.95", "C 1.57 -1.10 0.07", "O 2.23 -1.52 0.94", "Rh -1.39 -1.00 -1.86", "Rh -1.38 3.64 -1.96", "Rh -0.01 6.00 -1.96", "Rh -1.34 2.10 -4.19", "Rh 1.33 2.10 -4.19", "Rh -0.01 -0.20 -4.17", "Rh 2.68 1.35 -2.03", "Rh 2.65 -3.32 -2.04", "Rh 4.01 3.65 -2.03", "Rh 4.03 -0.99 -2.03", "Rh 2.68 5.97 -2.04", "Rh -2.71 1.36 -2.03", "Rh 2.67 4.44 -4.19", "Rh -0.01 -3.34 -2.04", "Rh -0.01 4.43 -4.18", "Rh 2.65 -0.22 -4.16", "Rh 1.33 -2.51 -4.17", "Rh 6.66 -0.99 -2.03"]}, "run_times": ["the ground state of a slab in VASP, in PBEsol and then RPBE and then r²SCAN (73 atoms): 1,725 s on 16 vCPUs (AMD EPYC).", "a core hole of a slab in VASP, in PBEsol and then RPBE and then r²SCAN, 10 runs (73 atoms): 2,039 to 3,492 s each on 16 vCPUs (AMD EPYC, Intel Xeon)."]}